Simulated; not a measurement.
{"formula": "Rb2CdCl2F2", "space_group": "I4/mmm", "property": "electric field gradients and quadrupole couplings", "method": {"name": "r²SCAN+rVV10", "program": "dft", "known_error": "In our tests on 74 crystals, 83 quadrupole couplings of various elements lay typically 10% from the measured ones, and within 25% four times in five, though small ones can be far off."}, "notes": ["The gradients are for atoms at rest. Vzz is the tensor's principal value of largest size. A coupling is the size of eQVzz/h, for the isotope's tabulated quadrupole moment Q (Stone, IAEA, INDC(NDS)-0833, 2021).", "The remaining notes are on the crystal's structure and ground state.", "The gap of a halide in r²SCAN+rVV10 is typically 25 to 35% too narrow, by our tests."], "structure": {"cell": {"a": 4.553, "c": 15.599}, "sites": [["Rb", "4e", 0, 0, 0.3742], ["Cd", "2a", 0, 0, 0], ["Cl", "4e", 0, 0, 0.1636], ["F", "4c", 0, 0.5, 0]], "relaxed_in": "r²SCAN+rVV10", "starting_structure": "a calculated one, made by putting other elements into a structure from the Materials Project or the Crystallography Open Database and relaxing it with the learned potential PET-OMat"}, "values": {"sites": {"Rb": {"Vzz_1e21_V_per_m2": 1.78, "asymmetry": 0.0, "isotope": "87Rb", "quadrupole_coupling_size_MHz": 5.73, "highest_NQR_line_MHz": 2.87}, "Cd": {"Vzz_1e21_V_per_m2": -4.18, "asymmetry": 0.0}, "Cl": {"Vzz_1e21_V_per_m2": 7.79, "asymmetry": 0.0, "Vzz_axis": "along c (towards a neighbouring Cd)", "isotope": "35Cl", "quadrupole_coupling_size_MHz": 15.4, "highest_NQR_line_MHz": 7.7}, "F": {"Vzz_1e21_V_per_m2": 7.82, "asymmetry": 0.17}}}, "ground_state": {"method": "r²SCAN+rVV10", "program": "dft", "energy_above_hull_meV_per_atom": 0, "magnetic_order": "none"}, "notes_on_the_results": {"notes": ["By Löwdin's projections, Cl's p orbital along the axis of Vzz holds 1.85 electrons, and the two across it 1.95 each on average. These counts move charge from anions to cations, so they compare only between sites with like neighbours, and to about 0.03 electron. In our tests an imbalance of under 0.2 electron followed the gradient poorly."]}, "run_times": {"this_property": ["r²SCAN+rVV10 single point with electric field gradients (7 atoms, 243 k-points): 12 s on 4 vCPUs (Intel Xeon).", "r²SCAN+rVV10 single point (7 atoms, 243 k-points): 13 s on 4 vCPUs (Intel Xeon).", "Together these used 1.7 vCPU-minutes."]}}